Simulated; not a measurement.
{"formula": "Ca2AuSn2", "space_group": "C2/m", "property": "orbital make-up of the electronic states", "method": {"name": "r²SCAN, with Löwdin's projections of the states", "program": "our DFT code", "known_error": "In our tests on 61 crystals, our DFT code and VASP agreed within 0.05 eV on a centre and 1 point on a share nine times in ten, but another choice of orbitals often changes a share by 10 to 60% of itself, and typically moves a centre by 0.1 eV, or by 0.3 for an early metal's d and 0.7 for a metal's p."}, "notes": ["Our DFT code projects the states on free atoms' orbitals, made orthogonal by Löwdin's method, and our own script averages over energy, so counts and shares are approximate.", "A shell's centre is the mean energy of the middle 80% of its filled states, over all its element's atoms, and its marks are the means around their 10% and 90% points. Its count includes its share of the bonds, so a formally empty shell has one too.", "Energies are from the Fermi level, and states are counted down to −12 eV, or −17 for Sn 5s and Sn 5p. A shell may have gaps between its marks, so its centre is a mean and needn't be a level. Weight in a distant band can pull a mark far out, and the centre too.", "Densities of states are of both spins, and are converged to about 5%, except beside narrow peaks and in dips. Those at the Fermi level are averaged over about 0.1 eV, so beside a steep edge they take in its tail.", "The rest of the states lies in shells that aren't named, such as most elements' outer s, or in no orbital, as between the atoms. Most metals' empty p shells aren't projected on, so their neighbours' counts and shares take in part of that weight.", "The empty d shell of Ca is projected on for the shares, and not for the counts.", "The d shell of Ca is wide enough to take in part of the neighbours' states, so its weight at the Fermi level can be too high.", "These states are calculated without spin–orbit coupling, which would split Au 5d and Sn 5p."], "values": {"filled_shells": {"Au 5d": {"electrons_per_atom": 9.7, "centre_eV": -4.93, "lower_mark_eV": -5.7, "upper_mark_eV": -3.9}, "Sn 5s": {"electrons_per_atom": 1.6, "centre_eV": -7.38, "lower_mark_eV": -9.2, "upper_mark_eV": -3.0}, "Sn 5p": {"electrons_per_atom": 3.6, "centre_eV": -2.29, "lower_mark_eV": -5.7, "upper_mark_eV": -0.6}}, "states_at_the_fermi_level_per_eV_per_atom": 0.29, "mean_states_per_eV_per_atom_in_ranges_from_the_fermi_level": {"−1.5 to 0 eV": 0.51, "−0.3 to 0 eV": 0.34, "0 to 0.3 eV": 0.26, "0 to 1.5 eV": 0.38}, "shares_at_the_fermi_level_percent": {"Sn 5p": 51, "Ca 3d": 32, "Au 5d": 5, "Sn 5s": 3, "the rest": 9}, "states_at_the_fermi_level_per_eV_per_atom_of_its_element": {"Ca 3d": 0.23, "Au 5d": 0.076, "Sn 5s": 0.018, "Sn 5p": 0.37}}, "structure": {"cell": {"a": 11.22, "b": 4.693, "c": 11.288, "beta": 116.93}, "sites": [["Ca", "4i", 0.0123, 0, 0.3306], ["Ca", "4i", 0.1842, 0, 0.1124], ["Au", "4i", 0.2764, 0, 0.6644], ["Sn", "4i", 0.3541, 0, 0.4437], ["Sn", "4i", 0.4739, 0, 0.1143]], "relaxed_in": "r²SCAN", "starting_structure": "a calculated one from the Alexandria database"}, "ground_state": {"method": "r²SCAN", "program": "our DFT code", "energy_above_hull_meV_per_atom": 6, "magnetic_order": "none"}, "notes_on_the_results": {"notes": ["Within 1.5 eV of the Fermi level the density of states, per eV and atom and averaged over about 0.1 eV, is highest (0.75) at +1.20 eV. It stays above half of that from +0.83 to +1.43 eV. Within 1.5 eV of the Fermi level it is lowest (0.17) at +0.60 eV."]}, "run_times": {"this_property": ["Our DFT code, r²SCAN single point with density of states, 2 runs (10 atoms, 9×9×9 k-mesh, 16×16×16 k-mesh for the density of states): 2.0 to 2.1 min each on 16 vCPUs (AMD EPYC).", "Of these, the runs added for the analysis of the shells (methods run: r²SCAN) used 34 vCPU-minutes.", "Of these, the runs added for the analysis of the Fermi level (methods run: r²SCAN) used 32 vCPU-minutes.", "A calculation may also rest on runs that weren't added for it."]}}